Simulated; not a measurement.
{"film": "amorphous Ga–Zn oxide (Ga:Zn = 1:2)", "defect": "one added F", "series": "Added F atoms in amorphous Ga–Zn oxide (Ga:Zn = 1:2), from site to site", "method": "Plane-wave PAW DFT in our DFT code, at the one k-point (¼, ¼, ¼) and at the film's own fixed lattice. r²SCAN found the structures, with the middle of a smooth cutoff at 330 eV in the searches and then at 540 eV. HSE06, DD-PBE0 and HISS are single points at those structures, at 510 eV. DD-PBE0 has 1/ε∞ = 0.302 of exact exchange, by the film's calculated ε∞, and HISS is a double range-separated hybrid. An even number of electrons was relaxed without spin, and then tested for a lower magnetic state in r²SCAN, but not in the hybrids. \"HSE06, relaxed\" is no single point, but has each structure converged again in HSE06. At each charge DFT relaxed starting structures about the site. Where a first round of those gave a form of the wanted sort, with an even number of electrons, a learned potential proposed more. The lowest form of that sort was taken, which needn't be the lowest in the cell. Where hops were searched, it then settled, step by step, into any lower minimum that it reaches with its charge kept, either over less than 0.2 eV or, if that minimum is no hop away, by a way no higher than its lowest hop. The film wasn't annealed about it. Only the ion F⁻ was searched, between the film's atoms or in the place of an O that it pushes out. The first starts lay within about 3.5 Å of the chosen O, and were followed wherever they relaxed to. A formation energy has the Fermi level at the same method's conduction edge, counts F from ½F₂ at rest, and has Kumagai and Oba's correction for a charge's images. The edges are from a 2×2×2 mesh through Γ. Electrons that spread over more than a quarter of the atoms are the band's, and give no value. Atoms' charges and spins, lengths and harmonic wavenumbers are r²SCAN's, the last with all but the defect's own atoms held. A free energy adds the ideal gases, those atoms' modes and an O₂'s spin states, less the chosen O's three modes for each O of the film that those atoms include or replace, and no other change in the film's vibrations or edges. To see whether the glass itself had relaxed, each of r²SCAN's forms was undone and relaxed, which can miss a gain. A form one hop away wasn't, and may include one. It's the end of a hop that was recorded, and others may end lower. In, Ga and Zn count as bonded to O, F or N within 2.65, 2.35 and 2.5 Å, and to Cl within 0.35 more. Two anions are bonded within 2.1 Å, or 2.3 with Cl. A metal's count of O leaves out an added O₂. Its bond to O is broken or made if it passes that length by 0.15 Å on both sides. Coordinates are in Å from the middle of the defect's anions, or from the O that has most of a lone hole, as are a form's distances to the chosen site and to other forms. The film's change leaves out any atom that is added or taken out, with its bonds.", "film's_making": "The film is modelled by 7 cubic, periodic and stoichiometric cells of 156 atoms, with no surface and no hydrogen of their own. A learned potential cooled each from a melt, at 30 K/ps from 1,900 to 700 K, at no pressure. Most compositions were cooled more slowly, but those like this one then tend to crystallise. 1 more of this film's cells was dropped for beginning to crystallise. r²SCAN relaxed the cells to zero pressure, though a cube keeps a shear stress of about 1 GPa, and aged them: it put a vacancy (neutral, and +2) or a proton at each O, or a hydride beside each metal atom, relaxed, undid that and relaxed again, and kept any form that was over 0.04 eV lower with no O–O or metal–metal bond. A wider search can still find lower ones. A sputtered or ALD film isn't made so, and its structure may differ.", "known_errors": "At 30 sites of ten such defects in three compositions, r²SCAN's search was repeated with up to twice the starts and other random shakes. Of their 55 forms, 51 kept their energy within 0.05 eV. The other four differed by 0.3 to 0.5 eV (20 to 35% of r²SCAN's mean gap), two each way, so a search can miss a lower form. In cells four times as large, relaxed again in r²SCAN at the lower cutoff and with no new search, 55 formation energies moved by 0.13 eV, and 39 levels by 0.12 (root mean squares; both about 9% of that gap). Those of charged added O, of two holes and of two trapped electrons moved by up to 0.5. At the same structures, 16 r²SCAN levels differed in VASP by 0.04 eV, and 47 formation energies by 0.08 (root mean squares; 3 and 6% of that gap).", "lab_check": "No energy or level of this defect in an amorphous film was compared with a measurement, so those and their trends with composition are unchecked. In crystals, the enthalpies of making ZnF₂ and GaF₃ from their metals' oxides and F₂, with O₂ given off, were compared with measured ones, at 298 K and with r²SCAN's harmonic modes. HSE06's were 2.5% off (0.05 eV for each F; a root mean square), within our bar of 0.2 eV, r²SCAN's and DD-PBE0's 3%, and HISS's 6%. HSE06's gap of amorphous InGaZnO₄ is 21% under measured ones, and DD-PBE0's and HISS's are 8 to 9% over.", "cell": {"atoms": "Ga24 Zn48 O84", "side_Å": 12.62, "film's_density_g/cm³": 5.14}, "site": "cell 7, site 107, an O that was chosen at random, apart from its cell's others", "cell's_gap_eV": {"r²SCAN": 1.58, "HSE06": 2.79, "DD-PBE0": 4.0, "HISS": 3.7, "HSE06, relaxed": 2.82}, "calculated_static_permittivity_in_the_correction": 10.6, "charges": [{"charge": "−1", "starting_structures": "45", "it_is": "a fluoride ion", "its_anions": [{"atom": "F", "its_metals_(and_how_many_O_each_has)": "Zn at 2.00 Å (3 O), Zn at 2.15 Å (4 O), Zn at 2.24 Å (4 O)", "Bader_charge_e": -0.8}], "from_the_chosen_site_Å": 4.86, "film's_change": {"furthest_move": "Zn by 0.78 Å", "move_over_0.5_Å": "1 Zn", "bonds_broken": "1 Zn–O"}, "atoms_within_3.5_Å_xyz": "F 0.00 0.00 0.00; Zn -1.56 -0.73 -1.02; Zn 1.52 -0.37 1.48; Zn 0.90 1.90 -0.77; O 2.06 1.54 0.96; O -2.56 0.87 -0.94; O 0.30 1.45 -2.51; O 0.13 -0.21 2.93; Zn -2.03 2.12 0.31; O 2.29 -1.87 0.44; O -0.72 -1.28 -2.63; O -0.26 3.07 0.46; Ga -1.67 -0.21 2.83; Ga 0.60 -0.15 -3.25; O -2.18 -1.73 1.92; O -2.34 1.41 2.12", "its_own_atoms'_wavenumbers_cm⁻¹": [365, 214, 153], "formation_energy_eV": {"r²SCAN": -3.96, "HSE06": -4.03, "DD-PBE0": -4.58, "HISS": -4.57, "HSE06, relaxed": -4.03}, "of_which_the_images'_correction_in_r²SCAN_eV": 0.14, "to_add_for_a_free_energy_eV": {"against": "1 bar of F₂", "100 °C": 0.31, "250 °C": 0.42}}], "note_on_the_runs": "A run of rough relaxations has up to four, with the time of all and the steps of the longest.", "run_times": ["rough r²SCAN relaxations of a search, in our DFT code, 13 runs (156 to 157 atoms): 110 to 1,336 s each on 4 vCPUs (AMD EPYC, Intel Xeon).", "relaxations with a learned potential, and not DFT (157 atoms): 6 s on one shared H100.", "r²SCAN relaxation and single point, in our DFT code (157 atoms): 357 s on 8 vCPUs (Intel Xeon).", "single points in HSE06, DD-PBE0, HISS, with the search for lower states, in our DFT code (157 atoms): 37 s on one H100.", "HSE06 relaxation and single point, in our DFT code (157 atoms): 20 s on one H100.", "r²SCAN force constants by finite differences, in our DFT code, 2 runs (156 to 157 atoms): 207 to 570 s each on 8 vCPUs (AMD EPYC, Intel Xeon).", "the molecule F₂ in each method, with its modes, in our DFT code (2 atoms): 195 s on 8 vCPUs (AMD EPYC).", "rough r²SCAN relaxations of a search, in our DFT code (156 atoms): 7 s on one H200.", "r²SCAN relaxation and single point, in our DFT code (156 atoms): 10 s on one H200.", "single points in HSE06, DD-PBE0, HISS, with the search for lower states, in our DFT code (156 atoms): 34 s on one H200.", "HSE06 relaxation and single point, in our DFT code (156 atoms): 20 s on one H200.", "single points in r²SCAN, HSE06, DD-PBE0, HISS, with the search for lower states, in our DFT code (156 atoms): 102 s on one H200.", "single points in HSE06, with the search for lower states, in our DFT code (156 atoms): 30 s on one H200."]}